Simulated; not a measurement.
{"formula": "HfZr3Ni2", "space_group": "Fmm2", "property": "relaxed structure and formation energy", "method": {"name": "r²SCAN", "program": "dft", "known_error": "On alloys and other crystals with few anions or none in our tests, it missed measured formation enthalpies by 0.05 eV per atom and volumes by 1.5% on average. Its competing phases and elements may have used one too. Put on one zero, their energies agreed within 0.13 meV per atom in nine of ten, but about one magnetic run in fifty ended in another state."}, "notes": ["A learned potential took the relaxation's first steps, and DFT finished it. No distortion of lower symmetry was looked for, except any that an order of spins or orbitals brings, so the crystal may be unstable against one.", "The values with spin–orbit coupling rest on a further run, with no atom moved. All the others leave it out.", "The hull is built from a list of measured and predicted phases of these elements, in the same method. Most of those were relaxed by a learned potential and then loosely by DFT, which in a few left the potential's cell as it was.", "In our tests the cohesive energies of 22 transition metals missed by 0.4 eV per atom on average, and a compound carries its elements' errors in proportion.", "The states at the Fermi level are averaged over about 0.1 eV.", "A label such as Zr1 counts that element's sites, in the structure's order.", "The formation energy is relative to hcp Hf, ω-Zr (lower in r²SCAN than its usual form) and ferromagnetic fcc Ni.", "Our list of phases has no other structure of this formula, so none was compared."], "structure": {"cell": {"a": 5.224, "b": 8.892, "c": 9.376}, "sites": [["Hf", "4a", 0, 0, 0], ["Zr", "4a", 0, 0, 0.3239], ["Zr", "8c", 0, 0.1655, 0.6618], ["Ni", "8b", 0.25, 0.25, 0.4129]], "relaxed_in": "r²SCAN", "before_relaxation": {"source": "a calculated one from the Open Quantum Materials Database", "space_group": "Fmm2", "cell": {"a": 5.211, "b": 9.011, "c": 9.266}, "sites": [["Hf", "4a", 0, 0, 0], ["Zr", "4a", 0, 0, 0.3252], ["Zr", "8c", 0, 0.163, 0.6634], ["Ni", "8b", 0.25, 0.25, 0.415]]}}, "values": {"formation_energy_eV_per_atom": -0.308, "energy_above_hull_meV_per_atom": 11, "cohesive_energy_eV_per_atom": 5.76, "band_gap_eV": 0.0, "states_at_fermi_level_per_eV_per_atom": 0.85, "unenhanced_sommerfeld_coefficient_mJ_per_K2_per_mol_of_atoms": 2.0, "density_g_per_cm3": 8.69, "volume_Å3_per_atom": 18.15, "magnetic_order": "none", "formation_energy_with_spin_orbit_eV_per_atom": -0.311, "band_gap_with_spin_orbit_eV": 0.0, "states_at_fermi_level_with_spin_orbit_per_eV_per_atom": 0.83, "dimensions_of_bonding": 3, "is_polar": true, "nearest_neighbours_Å": {"Ni–Ni": 2.61, "Hf–Ni": 2.7, "Zr–Ni": 2.71}, "neighbours": {"Hf": "4 Ni at 2.70 Å and 11 Zr at 3.04 to 3.50 Å", "Zr1": "4 Ni at 2.71 Å, 3 Hf (1 at 3.04 and 2 at 3.09 Å) and 8 Zr (2 at 3.34, 4 at 3.36 and 2 at 3.49 Å)", "Zr2": "4 Ni (2 at 2.78 and 2 at 2.80 Å), 7 Zr at 2.94 to 3.49 Å and 4 Hf (1 at 3.34, 2 at 3.36 and 1 at 3.50 Å)", "Ni": "2 Ni at 2.61 Å, 2 Hf at 2.70 Å and 6 Zr (2 at 2.71, 2 at 2.78 and 2 at 2.80 Å)"}, "lowest_mixture_of_other_formulas": [{"formula": "Zr2Ni", "space_group": "I4/mcm", "share_of_atoms": 0.625, "formation_energy_eV_per_atom": -0.305, "structure_is_from": "the Materials Project"}, {"formula": "HfNi", "space_group": "Cmcm", "share_of_atoms": 0.25, "formation_energy_eV_per_atom": -0.5, "structure_is_from": "the Materials Project"}, {"formula": "HfZr2", "space_group": "P6/mmm", "share_of_atoms": 0.125, "formation_energy_eV_per_atom": -0.03, "structure_is_from": "OQMD"}], "energy_above_that_mixture_meV_per_atom": 11}, "notes_on_the_results": {"notes": ["The relaxed crystal is itself among the listed phases, one from OQMD.", "No lower state came from starting with parallel or opposed spins."]}, "run_times": {"relaxation_and_ground_state": ["The learned potential PET-OMat, first guess at the structure, which DFT may not use (6 atoms): 8 s on 4 vCPUs (Intel Xeon).", "r²SCAN single point, 12 runs (6 atoms): from 10 s (7×7×7 k-mesh, light settings) to 31 s (7×7×7 k-mesh, spin-polarised, light settings) on 4 vCPUs (AMD EPYC), summing to 4.4 min.", "r²SCAN single point (6 atoms, 7×7×7 k-mesh, spin-polarised, light settings): 19 s on 16 vCPUs (AMD EPYC).", "r²SCAN relaxation (6 atoms, 360 k-points, 6 steps): 33 s on 4 vCPUs (AMD EPYC).", "r²SCAN relaxation (6 atoms, 864 k-points, 6 steps): 22 s on 16 vCPUs (AMD EPYC).", "r²SCAN single point with band energies (6 atoms, 432 k-points, bands at 313 k-points): 15 s on 16 vCPUs (AMD EPYC).", "r²SCAN single point with density of states (6 atoms, 180 k-points, 1,440-point k-mesh for the density of states): 17 s on 4 vCPUs (AMD EPYC).", "r²SCAN+SOC single point with density of states (6 atoms, 180 k-points, 1,440-point k-mesh for the density of states): 37 s on 16 vCPUs (AMD EPYC).", "Together these used 46 vCPU-minutes."]}}